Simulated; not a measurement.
{"formula": "Ba3NiTa2O9", "space_group": "P-3m1", "property": "the electronic and static permittivities, Born charges and optical vibrations at Γ", "method": {"name": "the dielectric response, starting from the crystal as relaxed in B3LYP", "program": "our DFT code", "run_in": "B3LYP", "as_run": ["Our DFT code calculated the response to a field and the vibrations at Γ by perturbation theory in B3LYP, for the relaxed crystal, in its magnetic order and averaged over that order's domains. The force constants come from a coarser k-mesh than usual, on which soft polar vibrations come out too soft."], "by_quantity": ["birefringence: B3LYP, of the electrons alone, at long wavelengths; in size", "refractive index: B3LYP, of the electrons alone, at long wavelengths"], "in_general": "Perturbation theory gives the electronic permittivity and, except in most magnets, the Born charges. Where it can't take the ground state's functional, another stands in. Harmonic vibrations give the ions' part. Against measurements, r²SCAN's electronic permittivity was typically 5% off (HSE06's 2%), at worst 31% high or 66% low, and the top frequency 3%. Across 120 crystals, r²SCAN's static permittivity was typically 4% off below 20, and 21% above. Our DFT code gives the electrons' response and force constants. A repeat uses VASP. Our own scripts take slopes where runs give only forces or Berry phases, impose symmetry and sum rules, find the modes, and apply Gonze and Lee's formulas."}, "notes": ["Our DFT code calculated the response to a field and the vibrations at Γ by perturbation theory in B3LYP, for the relaxed crystal, in its magnetic order and averaged over that order's domains. The force constants come from a coarser k-mesh than usual, on which soft polar vibrations come out too soft."], "structure": {"cell": {"a": 5.817, "c": 7.157}, "sites": [["Ba", "1a", 0, 0, 0], ["Ba", "2d", "1/3", "2/3", 0.3385], ["Ni", "1b", 0, 0, 0.5], ["Ta", "2d", "1/3", "2/3", 0.8237], ["O", "3e", 0.5, 0, 0], ["O", "6i", 0.1725, 0.8275, 0.6763]], "relaxed_in": "B3LYP", "starting_structure": "a measured one from the Crystallography Open Database"}, "values": {"electronic_permittivity": 4.32, "static_permittivity": 31.1, "refractive_index": 2.079, "birefringence": 0.015, "lowest_optical_vibration_at_Γ_in_cm⁻¹": 93, "highest_vibration_at_Γ_without_the_longitudinal_shift_in_cm⁻¹": 801, "highest_vibration_at_Γ_with_the_longitudinal_shift_in_cm⁻¹": 801}, "notes_on_the_results": {"notes": ["Electronic permittivity ε∞, with the ions held: 4.34 in the plane of a and b and 4.28 along c, with a mean of 4.32. Well below the gap and above the vibrations, the mean gives a refractive index of 2.079, and the birefringence is 0.015, with the lower index for a field along c.", "Born charges in e, as means over directions: Ba1 +2.74 (principal values +2.36, +2.94 and +2.94), Ba2 +2.77, Ni +2.66, Ta +6.66, O1 −2.94 (principal values −5.08, −1.90 and −1.85), O2 −2.57 (principal values −3.96, −1.88 and −1.87).", "Static permittivity, with the ions free and the cell held: 33.8 in the plane of a and b and 25.7 along c, with a mean of 31.1. Of the 26.8 that the ions add to the mean, 10.2 comes from the vibration at 208 cm⁻¹ (kinetic energy 65% O and 30% Ta), 3.42 from that at 127 cm⁻¹ (63% Ba, 16% Ta and 13% O) and 2.62 from that at 279 cm⁻¹ (61% O and 32% Ta). The lowest vibration that adds 0.1 or more is at 105 cm⁻¹ (86% Ba), and adds 0.50. The polar vibrations' mean frequency, weighted by what each adds and taken over inverse squares, is 175 cm⁻¹.", "Optical vibrations at Γ, without the longitudinal shift, run from 93 to 801 cm⁻¹, and number 42. The lowest one's kinetic energy is 90% Ba, and the highest one's 100% O. With the field that a long polar wave brings, the highest frequency in any direction is 801 cm⁻¹."]}, "run_times": {"this_calculation": ["Our DFT code, B3LYP DFPT Γ-point phonons with their ground state (30 atoms, 12 k-points, spin-polarised): 2.5 h on 32 vCPUs (Intel Xeon).", "Our DFT code, B3LYP single point (30 atoms, 8 k-points, spin-polarised): 21 s on 16 vCPUs (AMD EPYC).", "Our DFT code, B3LYP DFPT permittivity and Born charges with their ground state, 2 runs (30 atoms, spin-polarised): 12 min (8 k-points) and 24 min (24 k-points) on 32 vCPUs (AMD EPYC).", "Together these used 99 vCPU-hours."]}}